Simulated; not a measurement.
{"formula": "FrNp2O7", "space_group": "P2/m", "property": "effective masses", "method": {"name": "r²SCAN without spin–orbit coupling or phonons, as the bare bands' conductivity masses, averaged over each edge's carriers at 300 K", "program": "The DFT code and BoltzTraP2 26.3.1"}, "notes": ["A carrier's mass is the harmonic mean over directions.", "The distance to the next band is the least at one k-point, among the states within 0.1 eV of the edge.", "The moments are held in their order, which a real crystal may have lost at 300 K. Another order, even of nearly the same energy, can halve or double a heavy mass.", "Values are capped at 50 mₑ. A heavier mass is only rough, and the interpolation's noise can make it far too light.", "In reality an actinide's 5f bands are much changed by spin–orbit coupling and by correlation, which are left out, so the figures for any edge that is made of them are only a rough guide.", "The remaining notes are on the crystal's structure and ground state.", "Nearly all the compounds of Fr from which the hull is built are copies of like elements' compounds, so a missing competing phase is likelier than usual.", "A partly filled 5f shell has several states in r²SCAN, and a calculation can end in one that is up to 0.1 eV per atom above the lowest, with another gap and another ranking of the magnetic orders.", "The ground state's moments on neptunium are the spins alone, without the orbital moments that spin–orbit coupling brings. The real moments on neptunium, and their order, may be quite different, or they may vanish.", "r²SCAN puts the filled 5f levels of neptunium too high and the empty ones too low, so the real gap may be much wider than r²SCAN's, as it was by 1.5 to 2 eV in our tests of three dioxides.", "r²SCAN can choose the wrong magnetic order, or give one to a crystal that really has none."], "caution": "Some of these results are doubtful; see the notes after them.", "values": {"electron_mass_mₑ": "over 50", "electron_masses_by_direction_mₑ": {"at 12° from [10−1]": "over 50", "at 9° from [101]": "over 50", "along b": "over 50"}, "electron_density_of_states_mass_mₑ": 32, "effective_density_of_conduction_states_at_300_K_per_cm3": 4.5e+21, "distance_to_the_next_conduction_band_of_its_spin_eV": 0.81, "hole_mass_mₑ": "over 50", "hole_masses_by_direction_mₑ": {"at 11° from [10−1]": "over 50", "at 8° from [101]": "over 50", "along b": "over 50"}, "hole_density_of_states_mass_mₑ": 32, "effective_density_of_valence_states_at_300_K_per_cm3": 4.5e+21, "distance_to_the_next_valence_band_of_its_spin_eV": 0.47}, "structure": {"cell": {"a": 6.699, "b": 4.178, "c": 7.033, "beta": 106.75}, "sites": [["Fr", "1a", 0, 0, 0], ["Np", "2n", 0.3846, 0.5, 0.6897], ["O", "1e", 0.5, 0.5, 0], ["O", "2m", 0.3843, 0, 0.6901], ["O", "2n", 0.1224, 0.5, 0.7084], ["O", "2n", 0.3444, 0.5, 0.3391]], "relaxed_in": "r²SCAN", "starting_structure": "a guess, made by putting other elements into another crystal's structure, with its cell estimated from like compounds, by learned potentials and a fit to DFT's volumes"}, "ground_state": {"method": "r²SCAN", "program": "dft", "energy_above_hull_meV_per_atom": 58, "magnetic_order": "antiferromagnetic"}, "notes_on_the_results": {"notes": ["Electrons: 2600 mₑ at 12° from [10−1], 8200 at 9° from [101] and 9400 along b, with a harmonic mean of 4800. Their density-of-states mass, with all bands and valleys, is 31.9 mₑ. At the edge's own wavevector, the next band of its spin lies 0.82 eV higher. Among the states within 0.1 eV of the edge, that vertical distance falls to about 0.81 eV.", "Holes: 1200 mₑ at 11° from [10−1], 1900 at 8° from [101] and 8800 along b, with a harmonic mean of 2000. Their density-of-states mass, with all bands and valleys, is 31.7 mₑ. At the edge's own wavevector, the next band of its spin lies 0.88 eV lower. Among the states within 0.1 eV of the edge, that vertical distance falls to about 0.47 eV.", "The gap of these bands, 0.11 eV, is well under HSE06's, 0.49, so their edges may be other states than the real ones, or have other shapes.", "The magnetic cell is twice as large as the crystal's primitive cell. That folds the bands, so the next band can be the same one, brought from another wavevector."], "on_the_method": {"known_error": "We have no test on magnets or on bands as narrow as its electrons' and holes', whose masses depend strongly on the functional, and whose real carriers often hop as small polarons."}}, "run_times": {"this_property": ["r²SCAN single point with band energies, 4 runs (20 atoms, 240 k-points, spin-polarised): from 84 s (bands at 36 k-points) to 4.5 min (bands at 320 k-points) on 16 vCPUs (Intel Xeon), summing to 12 min.", "BoltzTraP2, band interpolation and Boltzmann transport (20 atoms, 6 bands, 44 irreducible k-points): 4 s on 4 vCPUs (Intel Xeon).", "Together these used 3.2 vCPU-hours."]}}